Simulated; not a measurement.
{"step": "Me-amd* → CH3CNCH3* + CH3N*", "abbreviations": {"Me-amd": "N,N'-dimethylacetamidinate, C4H9N2"}, "face": "RuAl(100)", "about": "Part of a network of reactions for the thermal atomic layer deposition of RuAl on itself. The slab was cut from the crystal at rev-vdW-DF2's lattice (a = 2.993 Å), and is 8.8 Å thick, with its lowest 57% of atoms held and Al outermost. In rev-vdW-DF2 it had the lowest surface energy of 8 endings of 5 low-index faces that aren't polar, each in its smallest cell, at chemical potentials midway between those of the film's equilibria with its two neighbouring solids. In rev-vdW-DF2's tests of this slab with Cl, CO and an adatom, a finer k-mesh than the energies' moved an energy of adsorption by up to 0.02 eV (0.9%), a wider cell (where the site was the same) by 0.02 eV (0.9%), and more held layers by 0.02 eV (1.2%), where the percentages are of those energies' mean size.", "method": "Plane-wave PAW DFT in our DFT code. rev-vdW-DF2 made the structures and vibrations, from starts that learned potentials proposed, and r²SCAN+rVV10, optB88-vdW and RPBE are single points on those structures. optB88-vdW is close kin to rev-vdW-DF2, so their agreement shows little, and RPBE has no dispersion, so it binds large fragments too weakly. A star marks what is adsorbed. Each fragment is alone in its cell on a clean face, where a film that grows is crowded and rough. Energies are electronic, with no zero-point energy unless they say so. The slab is Al48Ru36, with its lowest 48 atoms held, in a cell of 1.07 nm² by 25 Å, with a dipole correction. Its k-mesh is 2×2 shifted for structures and 3×3 for energies, which are extrapolated from a Gaussian smearing of 0.2 eV. Each energy had a search for lower electronic states. rev-vdW-DF2's also tested for a magnet, and the other methods have spin only where it found one. Wavenumbers are with the slab held still, so by the reduced mass the stretch of a bond to one of its atoms is too low, by up to about half where that atom is much the lighter. Reactants and products are each at their lowest found, and apart, from runs that aren't among those timed here. Atoms count as bonded within 1.22 times the sum of their covalent radii plus 0.1 Å, and hollows of different stacking aren't told apart.", "search": "The learned potential PET-MAD began 18 scans and 40 guesses with the bonds half made, and refined the lowest, which it also tried at 24 other places. Another learned potential climbed from 32 copies of the lowest tops. DFT tried 1 of the lowest paths, and a lower one may exist. Moves between sites and conformers are taken to be faster than the step. One calculator jumped between all these structures, which is the likely cause of any warning on its trajectory's energy.", "known_errors": ["Against 15 barriers of small molecules on Ru, Rh, Ir and NiAl, derived from measurements (three are those of functionals that match molecular beams, one of them RPBE), the mean absolute error was 0.41 eV (46% of the mean size) in rev-vdW-DF2, 0.50 (55%) in r²SCAN+rVV10, 0.35 (39%) in optB88-vdW and 0.16 (18%) in RPBE. On average rev-vdW-DF2 put the 7 from the gas 0.56 eV (77%) too low, the 5 splittings on the surface 0.29 eV (31%) too low and the 3 recombinations 0.28 eV (22%) too high. In rev-vdW-DF2, 29 differences between them of over 0.2 eV (0.87 on average) were 58% off, and 86% had the right sign. So rev-vdW-DF2 missed our pass mark (0.2 eV and 25%, with differences under 50% off and 85% right in sign). RPBE met it. Trends between faces are barely tested. No measured case had a halogen, a precursor or a large ligand, or was on Mo or a silicide.", "A random 162 steps were searched again on PET-MAD alone, about three times as hard and from another seed. In rev-vdW-DF2 its top was over 0.1 eV lower (about 14% of a typical barrier) in 24, and that much higher in 11. Only 10 of the lower ones were converged saddles that lead to the products, and those were at most 0.5 eV lower.", "As a test of the program alone, VASP made r²SCAN+rVV10 single points on the same structures for 1099 steps of smaller fragments without spin. Its barriers differed from our DFT code's by a mean 0.004 eV (0.6% of their mean size), and by at most 0.03."], "outcome": "The top is a saddle that was converged on DFT's forces, with a negative curvature along its mode. DFT relaxations from its two sides gave the structures before and after it. Those could stop at 0.05 eV/Å, so either may be a shelf and no true minimum.", "top_above_the_reactants_eV": {"rev-vdW-DF2": 1.19, "r²SCAN+rVV10": 1.43, "optB88-vdW": 1.1, "RPBE": 1.4, "range": "0.33 eV, 26% of their mean size (0.33 eV without RPBE)"}, "reaction_energy_eV": {"rev-vdW-DF2": 0.78, "r²SCAN+rVV10": 0.95, "optB88-vdW": 0.7, "RPBE": 0.81, "range": "0.25 eV, 31% of their mean size (0.25 eV without RPBE)", "signs": "agree"}, "rates": {"about": "By transition-state theory, at kT/h over the highest in free energy of the top and the two sides, with no tunnelling, diffusion or count of equivalent paths. Where two fragments meet, a constant is per site, and is to be multiplied by both coverages. The adsorbate's atoms vibrate harmonically on a rigid slab, with imaginary modes and those under 50 cm⁻¹ raised to that, which understates the entropy of what is loosely bound.", "°C": [200, 300, 400], "forward": {"rev-vdW-DF2_zero_point_change_to_the_top_eV": -0.12, "rev-vdW-DF2_prefactor_over_the_top_at_300_°C_per_s": "1.6e+12", "log10_rate_constant_per_s": {"rev-vdW-DF2": [0.7, 2.8, 4.2], "r²SCAN+rVV10": [-1.8, 0.7, 2.4], "optB88-vdW": [1.7, 3.6, 4.9], "RPBE": [-1.6, 0.9, 2.6], "range": [3.5, 2.9, 2.5], "range_without_RPBE": [3.5, 2.9, 2.5]}}, "backward": {"rev-vdW-DF2_zero_point_change_to_the_top_eV": 0.01, "rev-vdW-DF2_prefactor_over_the_top_at_300_°C_per_s": "4.7e+11", "log10_rate_constant_per_s": {"rev-vdW-DF2": [7.2, 8.0, 8.5], "r²SCAN+rVV10": [6.5, 7.4, 8.0], "optB88-vdW": [7.4, 8.1, 8.6], "RPBE": [5.2, 6.4, 7.1], "range": [2.2, 1.7, 1.5], "range_without_RPBE": [0.9, 0.7, 0.6]}}}, "in_rev-vdW-DF2": {"apart": {"Me-amd*": "N to 1 Al (×2)", "CH3CNCH3*": "C to 1 Al; N to 1 Al", "CH3N*": "N to 2 Al"}, "along_the_path": {"before": {"eV_against_the_top_on_the_structures_mesh": -0.17, "parting_N5–C6_Å": 1.57, "bonded": "N to 2 Al; C to 1 Al; N to 1 Al"}, "top": {"eV_against_the_top_on_the_structures_mesh": 0.0, "parting_N5–C6_Å": 2.0, "bonded": "N to 2 Al; C to 1 Al; N to 1 Al"}, "after": {"eV_against_the_top_on_the_structures_mesh": -0.47, "parting_N5–C6_Å": 3.5, "bonded": "N to 2 Al; C to 1 Al; N to 1 Al"}}, "at_the_top": {"bonds_to_the_slab_Å": {"N5–Al(s)": [1.93, 2.0], "C6–Al(s)": [2.1], "N11–Al(s)": [1.89]}, "own_bonds_Å": {"C1–N5": 1.47, "C6–C7": 1.51, "C6–N11": 1.37, "N11–C12": 1.46}, "bader_charge_e": -2.36, "bader_charges_e": {"C1": 0.32, "N5": -1.51, "C6": -0.01, "C7": 0.02, "N11": -1.38, "C12": 0.33}, "work_function_eV": {"clean": 3.36, "with_it": 3.47}, "largest_move_of_a_slab_atom_Å": 0.27, "wavenumbers_cm-1": "287i 84 123 127 134 173 195 233 249 259 278 315 356 376 436 521 655 870 971 994 1027 1063 1072 1091 1096 1159 1258 1337 1375 1391 1415 1420 1431 1436 1445 1451 2809 2865 2908 2912 2937 2943 2964 2974 2990", "structure_Å": "C1 0.00 0.00 2.72; H2 -0.57 -0.77 3.26; H3 0.22 0.81 3.44; H4 0.97 -0.46 2.45; N5 -0.70 0.49 1.53; C6 -2.46 1.36 1.92; C7 -2.84 0.68 3.21; H8 -3.84 1.06 3.51; H9 -2.16 0.86 4.06; H10 -2.93 -0.41 3.07; N11 -2.21 2.71 1.93; C12 -1.61 3.35 3.09; H13 -2.16 3.16 4.02; H14 -1.59 4.44 2.93; H15 -0.56 3.03 3.24; Al(s) -1.15 -0.71 0.09; Al(s) 0.30 1.55 0.16; Al(s) -3.55 0.88 0.18; Al(s) -2.07 3.35 0.16"}}, "run_times": ["a search for a fragment's poses with the learned potential PET-MAD (99 atoms): 721 s on 16 vCPUs (AMD EPYC).", "a search for a step's saddles with the learned potential PET-MAD (99 atoms): 947 s on 16 vCPUs (Intel Xeon).", "rev-vdW-DF2 search for a saddle and its ends in our DFT code, with the learned potential PET-MAD choosing the steps (99 atoms): 364 s on 16 vCPUs (AMD EPYC).", "rev-vdW-DF2 relaxation of a slab in our DFT code (84 atoms): 28 s on 16 vCPUs (AMD EPYC).", "rev-vdW-DF2 single point on a slab in our DFT code, with a search for lower electronic states, 3 runs (84 to 99 atoms): 19 to 782 s each on 16 vCPUs (AMD EPYC, Intel Xeon).", "r²SCAN+rVV10 single point on a slab in our DFT code, with a search for lower electronic states, 2 runs (84 to 99 atoms): 89 to 271 s each on 16 vCPUs (AMD EPYC, Intel Xeon).", "optB88-vdW single point on a slab in our DFT code, with a search for lower electronic states, 2 runs (84 to 99 atoms): 42 to 152 s each on 16 vCPUs (AMD EPYC, Intel Xeon).", "RPBE single point on a slab in our DFT code, with a search for lower electronic states, 2 runs (84 to 99 atoms): 21 to 29 s each on 16 vCPUs (AMD EPYC).", "searches for saddles and their ends with a learned potential, and not DFT (99 atoms): 20 s on one shared H100.", "rev-vdW-DF2 force constants of an adsorbate by finite differences in our DFT code, 3 runs (99 atoms): 368 to 1,012 s each on 16 vCPUs (AMD EPYC, Intel Xeon)."]}